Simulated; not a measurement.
{"molecule": "Ru(O2CH)", "what": "How (formato)ruthenium ionises, takes up an electron and breaks into ions, in the gas", "formula": "CHO2Ru", "ligands": {"O2CH": "formato"}, "about": "Each species is calculated as one molecule in vacuum, in its lowest form found. Molecules are chosen to fill series, and some have never been made.", "series": ["The ions of M(O2CH), in the gas", "The ions of RuX, in the gas", "The ions of Ru(O2CH)ₙ, in the gas", "Ions by the loss of O2CH from M(O2CH), in the gas", "Ions by the loss of X from RuX, in the gas", "Ions by the loss of O2CH from Ru(O2CH)ₙ, in the gas"], "method": {"program": "PySCF 2.15.1, with density fitting. Our own code converges most of its orbitals, by direct minimisation, moves the atoms, and does some of its sums in a faster order.", "structures": "Relaxed in ωB97X-D3(BJ) and def2-TZVP (def2-SVP on C and H past 12 atoms), with core potentials beyond Kr, and with diffuse s and p functions for an anion. Differences of its forces gave the harmonic vibrations. Hirshfeld's charges and spins rest on spherical, spin-restricted Hartree–Fock atoms in their ground configurations, with fractional fillings.", "search": "A neutral's shapes, conformers and spins were searched with the learned potential OrbMol-v2, and then with DFT. Each ion was relaxed in its likely spins, first in def2-SVP, from the neutral's structure, from forms that the potential proposed and, with up to 8 atoms, from stretched and bent ones. It's the lowest form that any start reached, even if its bonds changed. Other isomers weren't searched for, and may lie lower.", "energies": "Differences of single points on those structures, with all electrons and scalar relativity (X2C), in x2c-TZVPPall with diffuse s, p and d functions (on H, x2c-TZVPall with a diffuse s). Each electronic state is the lowest found in ωB97X-D3(BJ), and the other methods start from it. Open shells are unrestricted, and so is a singlet where that was found to lower it. The main method is ωB97M-V, whose VV10 term is added after convergence, and B2GP-PLYP is a double hybrid. Each species has the spin that is lowest in ωB97M-V, unless all three other functionals put another lower. PBE0, and r²SCAN more so, tend to spread a hole or an extra electron too widely, which makes such ions too stable. An anion counts only if it holds its electron, in ωB97M-V and at its own structure, since the energy of one that doesn't depends on the basis.", "CCSD(T)": "On BHandHLYP's determinant of the same state, in x2c-QZVPPall with diffuse s to f functions (on H, x2c-TZVPPall with diffuse s and p). The empty orbitals are cut to the natural ones with fillings over about 10⁻⁴, and MP2 adds the rest. The valence is correlated, with the outer core of groups 1 to 12 and the filled d shell of groups 13 and 14. It isn't extrapolated to a complete basis.", "shared_terms": "Every method's value includes the same spin–orbit shift, from two-component X2C with Boettger's screening, in a split-valence basis, with 30% exact and 70% non-collinear Slater exchange, whose spin part is scaled where a transition metal's spin would otherwise change. In tests that scaling itself lowered a state by up to 0.14 eV (2% of an ionisation energy), and which states had it isn't recorded. The shift can also miss much of a degenerate level's lowering, which matters most in small radicals of heavy metals. Adiabatic values and thresholds are for 0 K, with the same unscaled zero-point energies. Vertical ones have none. An affinity is positive where the anion lies below the neutral.", "neutrals_whose_search_was_refined_in_PBE0-D3(BJ)_in_dft": ["O2CH"]}, "checks_against_measurements": ["On 24 measured vertical ionisation energies of transition metals' compounds (d⁰ and d¹⁰ halides and oxides, metallocenes and two carbonyls), ωB97M-V is off by a mean of 0.22 eV (2.3%), which passes the limit of 5% that was set beforehand, as do its trends. It had no case like this one, so this counts as unchecked.", "On 23 measured adiabatic ionisation energies of transition metals' compounds (small oxides, carbonyls, Cp compounds and three monofluorides), ωB97M-V is off by a mean of 0.22 eV (2.9%), which passes the limit of 5% that was set beforehand, as do its trends. It had no case like this one, so this counts as unchecked.", "On 36 measured adiabatic electron affinities of transition metals' compounds (mostly oxides and carbonyls, with only two halides), ωB97M-V is off by a mean of 0.20 eV (9.8%), which passes the limit of 12% that was set beforehand, as do its trends. It had no case like this one, so this counts as unchecked.", "On 14 measured vertical detachment energies (two thirds of them of metal halides' closed-shell anions), ωB97M-V is off by a mean of 0.13 eV (2.7%), but that is too few to judge. It gave no value for 1 more. Its mean signed error is -2.0%, and its largest is 0.22 eV. Its differences between related molecules are 17% off, and 5 of the 5 that are clearly not zero have the right sign. The other methods' mean errors are PBE0-D3(BJ) 11.1% on 14, r²SCAN-D4 15.0% on 14, B2GP-PLYP-D3(BJ) 5.4% on 14, CCSD(T) 1.2% on 14.", "On 16 measured thresholds of dissociative ionisation (of halomethanes, three hydrides and three carbonyls), ωB97M-V is off by a mean of 0.25 eV (2.1%), which passes the limit of 3% that was set beforehand, as do its trends. It had no case like this one, so this counts as unchecked.", "Vertical affinities and the other thresholds have no check of their own."], "check_of_the_search": "120 of these molecules, of up to 25 atoms, were drawn at random and calculated again from other starts, with twice the search. Of 63 main-group ones, 59 kept their ionisation energies and adiabatic affinity within 0.05 eV (about 0.5% of an ionisation energy), and in 1 a value changed by over 0.2 eV or only one search found the ion. Of 57 with a transition metal, 54 kept their ionisation energies and adiabatic affinity within 0.05 eV (about 0.5% of an ionisation energy), and in none a value changed by over 0.2 eV or only one search found the ion.", "check_in_a_second_code": "Psi4 1.11 repeated ωB97M-V's single points for 56 small molecules drawn at random, from its own first guess and with no search for the electronic state. Of 99 adiabatic ionisation energies and affinities, 88 agree within 0.02 eV (about 0.2% of an ionisation energy, or 1% of an affinity), and 9 differ by over 0.1 eV. In 8 of those Psi4's total energies are the higher, as they would be if it stopped in a higher state. The median difference is 0.3 meV. ", "doubts": ["One determinant may give only part of the spin–orbit lowering of the free Ru, so thresholds that produce it may be too high.", "One determinant may give only part of the spin–orbit lowering of the free Ru⁺, so thresholds that produce it may be too high.", "One determinant may give only part of the spin–orbit lowering of the free Ru⁻, so thresholds that produce it may be too high.", "Some of these results are doubtful; see the notes after them."], "ionisation": {"vertical_ionisation_energy": {"eV": {"ωB97M-V": 8.3, "PBE0-D3(BJ)": 8.16, "r²SCAN-D4": 8.08, "B2GP-PLYP-D3(BJ)": 8.22, "CCSD(T)": 8.13}, "agreement": "They agree on its sign, and span 0.22 eV (3% of ωB97M-V's).", "of_which_eV": {"spin–orbit": 0.07}}, "adiabatic_ionisation_energy": {"eV": {"ωB97M-V": 7.81, "PBE0-D3(BJ)": 7.78, "r²SCAN-D4": 7.7, "B2GP-PLYP-D3(BJ)": 7.87, "CCSD(T)": 7.79}, "agreement": "They agree on its sign, and span 0.17 eV (2% of ωB97M-V's).", "of_which_eV": {"zero-point": 0.03, "spin–orbit": 0.03}}, "the_ion's_relaxation_from_the_neutral's_structure_in_ωB97M-V_eV": -0.47, "the_orbital_that_is_emptied_in_ωB97M-V": {"percent_on": {"Ru 4d": 97}, "rms_radius_Å": 1.1, "without_that_electron_it_is_a": "quintet"}}, "attachment": {"vertical_electron_affinity": {"eV": {"ωB97M-V": 0.82, "PBE0-D3(BJ)": 0.95, "r²SCAN-D4": 1.13, "B2GP-PLYP-D3(BJ)": 0.97, "CCSD(T)": 1.13}, "agreement": "They agree on its sign, and span 0.31 eV (38% of ωB97M-V's).", "of_which_eV": {"spin–orbit": -0.07}}, "adiabatic_electron_affinity": {"eV": {"ωB97M-V": 0.95, "PBE0-D3(BJ)": 1.08, "r²SCAN-D4": 1.23, "B2GP-PLYP-D3(BJ)": 1.09, "CCSD(T)": 1.2}, "agreement": "They agree on its sign, and span 0.28 eV (29% of ωB97M-V's).", "of_which_eV": {"zero-point": 0.02, "spin–orbit": -0.07}}, "anion's_vertical_detachment_energy": {"eV": {"ωB97M-V": 1.18, "PBE0-D3(BJ)": 1.34, "r²SCAN-D4": 1.51, "B2GP-PLYP-D3(BJ)": 1.33, "CCSD(T)": 1.48}, "agreement": "They agree on its sign, and span 0.33 eV (28% of ωB97M-V's).", "of_which_eV": {"spin–orbit": -0.08}}, "the_ion's_relaxation_from_the_neutral's_structure_in_ωB97M-V_eV": -0.11, "the_extra_electron's_orbital_in_the_relaxed_anion_in_ωB97M-V": {"percent_on": {"Ru 5s": 77, "O 2p": 5, "beyond the free atoms' filled and partly filled shells": 14}, "rms_radius_Å": 2.3, "without_that_electron_it_is_a": "quartet"}}, "breaking": {"a_threshold_is": "The least energy that an electron has to bring, for two parts at rest in their lowest forms. An ion can appear later than that, since no barrier or rate of breaking is calculated, and attachment happens only at the molecule's resonances, which aren't calculated either. A negative threshold means that the step gives out energy. To break a bond into neutrals or an ion pair, an electron usually has to excite the molecule first, which can take several eV more than the energy given. Only the breaks that are listed were calculated, and another, such as one within a ligand or the loss of H2 or HX, may need less.", "breaks": [{"parts": [{"species": "Ru", "name": "ruthenium atom", "spins": {"Ru": "quintet", "Ru⁺": "quartet", "Ru⁻": "quartet"}, "in_ωB97M-V_eV": {"adiabatic ionisation energy": 6.88, "adiabatic electron affinity": 0.95}}, {"species": "O2CH", "name": "the neutral radical of the formato ligand", "spins": {"O2CH": "doublet", "O2CH⁺": "singlet", "O2CH⁻": "singlet"}, "in_ωB97M-V_eV": {"adiabatic ionisation energy, to O2CH⁺ (rearranged)": 7.45, "adiabatic electron affinity": 3.5}, "notes": ["O2CH⁺ has 1 stretched or broken C–H bond (1.91 Å) and 1 new O–H contact at a bonding distance (0.99 Å).", "In the search's def2-SVP, the lowest form with the neutral's bonds is a triplet 4.2 eV higher, which may not be a minimum."]}], "thresholds": [{"bond dissociation energy at 0 K": "Ru(O2CH) → Ru + O2CH", "eV": {"ωB97M-V": 4.02, "PBE0-D3(BJ)": 3.55, "r²SCAN-D4": 3.49, "B2GP-PLYP-D3(BJ)": 3.89, "CCSD(T)": 3.86}, "agreement": "They agree on its sign, and span 0.53 eV (13% of ωB97M-V's).", "of_which_eV": {"zero-point": -0.14, "spin–orbit": 0.07}}, {"dissociative ionisation": "e⁻ + Ru(O2CH) → Ru⁺ + O2CH + 2 e⁻", "eV": {"ωB97M-V": 10.9, "PBE0-D3(BJ)": 10.87, "r²SCAN-D4": 11.0, "B2GP-PLYP-D3(BJ)": 11.04, "CCSD(T)": 11.08}, "agreement": "They agree on its sign, and span 0.21 eV (2% of ωB97M-V's).", "of_which_eV": {"zero-point": -0.14, "spin–orbit": -0.08}, "dissociation_energy_of_Ru(O2CH)⁺_into_these_in_ωB97M-V_eV": 3.09}, {"dissociative ionisation": "e⁻ + Ru(O2CH) → Ru + O2CH⁺ (rearranged) + 2 e⁻", "eV": {"ωB97M-V": 11.47, "PBE0-D3(BJ)": 11.21, "r²SCAN-D4": 11.29, "B2GP-PLYP-D3(BJ)": 11.24, "CCSD(T)": 11.28}, "agreement": "They agree on its sign, and span 0.26 eV (2% of ωB97M-V's).", "of_which_eV": {"zero-point": -0.04, "spin–orbit": 0.07}, "dissociation_energy_of_Ru(O2CH)⁺_into_these_in_ωB97M-V_eV": 3.66}, {"dissociative attachment": "e⁻ + Ru(O2CH) → Ru⁻ + O2CH", "eV": {"ωB97M-V": 3.07, "PBE0-D3(BJ)": 2.78, "r²SCAN-D4": 2.65, "B2GP-PLYP-D3(BJ)": 3.03, "CCSD(T)": 2.84}, "agreement": "They agree on its sign, and span 0.42 eV (14% of ωB97M-V's).", "of_which_eV": {"zero-point": -0.14, "spin–orbit": 0.06}, "dissociation_energy_of_Ru(O2CH)⁻_into_these_in_ωB97M-V_eV": 4.02}, {"dissociative attachment": "e⁻ + Ru(O2CH) → Ru + O2CH⁻", "eV": {"ωB97M-V": 0.52, "PBE0-D3(BJ)": 0.22, "r²SCAN-D4": 0.28, "B2GP-PLYP-D3(BJ)": 0.28, "CCSD(T)": 0.29}, "agreement": "They agree on its sign, and span 0.30 eV (58% of ωB97M-V's).", "of_which_eV": {"zero-point": -0.08, "spin–orbit": 0.07}, "dissociation_energy_of_Ru(O2CH)⁻_into_these_in_ωB97M-V_eV": 1.47}, {"ion pair": "e⁻ + Ru(O2CH) → Ru⁺ + O2CH⁻ + e⁻", "eV": {"ωB97M-V": 7.41, "PBE0-D3(BJ)": 7.53, "r²SCAN-D4": 7.8, "B2GP-PLYP-D3(BJ)": 7.43, "CCSD(T)": 7.5}, "agreement": "They agree on its sign, and span 0.39 eV (5% of ωB97M-V's).", "of_which_eV": {"zero-point": -0.08, "spin–orbit": -0.08}}]}], "notes": ["In ωB97M-V the lowest dissociative ionisation here is e⁻ + Ru(O2CH) → Ru⁺ + O2CH + 2 e⁻, at 10.90 eV. It's the lowest in the other methods too.", "In ωB97M-V the lowest dissociative attachment here is e⁻ + Ru(O2CH) → Ru + O2CH⁻, at 0.52 eV. It's the lowest in the other methods too."]}, "structures": [{"species": "Ru(O2CH)", "spin": "quartet", "⟨S²⟩_in_ωB97M-V": 3.76, "spins_relaxed": ["doublet", "quartet", "sextet"], "electronic_energies_of_other_low_spins_over_this_one_eV": {"doublet": {"ωB97M-V": 0.38, "PBE0-D3(BJ)": 0.49, "r²SCAN-D4": 0.46, "B2GP-PLYP-D3(BJ)": 0.54, "note": "This is a mixture of spins (⟨S²⟩ is 0.98 in ωB97M-V), so the pure doublet's gap may differ much."}}, "starts_relaxed": {"by the learned potential": 78, "by DFT": 15}, "in_ωB97X-D3(BJ)": {"parts": [{"part": "Ru", "count": 1, "Hirshfeld_charge_e": 0.43, "Hirshfeld_spin": 2.86}, {"part": "O2CH", "count": 1, "distances_Å": {"Ru–O": [2.229, 2.237]}, "Hirshfeld_charge_e": -0.43, "Hirshfeld_spin": 0.14}], "angles_degrees": {"O–Ru–O": [59]}, "zero_point_energy_eV": 0.627, "harmonic_wavenumbers_cm⁻¹": "187 304 329 807 1075 1336 1417 1609 3055", "atoms_Å": "Ru 0.000 0.000 0.000; O 0.018 1.967 -1.048; C -0.493 1.420 -2.062; O -0.770 0.193 -2.092; H -0.704 2.037 -2.949"}}, {"species": "Ru(O2CH)⁺", "spin": "triplet", "⟨S²⟩_in_ωB97M-V": 2.01, "spins_relaxed": ["singlet", "triplet", "quintet", "septet"], "electronic_energies_of_other_low_spins_over_this_one_eV": {"quintet": {"ωB97M-V": 0.33, "PBE0-D3(BJ)": 0.19, "r²SCAN-D4": 0.19, "B2GP-PLYP-D3(BJ)": 0.18}, "singlet": {"ωB97M-V": 0.35, "PBE0-D3(BJ)": 0.38, "r²SCAN-D4": 0.32, "B2GP-PLYP-D3(BJ)": 0.44, "note": "This is a mixture of spins (⟨S²⟩ is 0.98 in ωB97M-V), so the pure singlet's gap may differ much. It's probably about twice as large."}}, "starts_relaxed": {"by the learned potential": 46, "by DFT": 10}, "in_ωB97X-D3(BJ)": {"parts": [{"part": "Ru", "count": 1, "Hirshfeld_charge_e": 0.94, "Hirshfeld_spin": 1.93}, {"part": "O2CH", "count": 1, "distances_Å": {"Ru–O": [1.977, 1.977]}, "Hirshfeld_charge_e": 0.05, "Hirshfeld_spin": 0.07}], "angles_degrees": {"O–Ru–O": [65]}, "zero_point_energy_eV": 0.653, "harmonic_wavenumbers_cm⁻¹": "349 415 505 861 1069 1243 1418 1485 3186", "atoms_Å": "Ru 0.000 0.000 0.000; O 0.048 1.786 -0.846; C -0.456 1.310 -1.916; O -0.692 0.059 -1.851; H -0.666 1.915 -2.800"}}, {"species": "Ru(O2CH)⁻", "spin": "quintet", "⟨S²⟩_in_ωB97M-V": 6.01, "spins_relaxed": ["singlet", "triplet", "quintet"], "electronic_energies_of_other_low_spins_over_this_one_eV": {"triplet": {"ωB97M-V": 0.2, "PBE0-D3(BJ)": 0.38, "r²SCAN-D4": 0.44, "B2GP-PLYP-D3(BJ)": 0.38, "note": "This is a mixture of spins (⟨S²⟩ is 2.90 in ωB97M-V), so the pure triplet's gap may differ much."}}, "starts_relaxed": {"by the learned potential": 42, "by DFT": 8}, "in_ωB97X-D3(BJ)": {"parts": [{"part": "Ru", "count": 1, "Hirshfeld_charge_e": -0.35, "Hirshfeld_spin": 3.86}, {"part": "O2CH", "count": 1, "distances_Å": {"Ru–O": [2.452, 2.462]}, "Hirshfeld_charge_e": -0.65, "Hirshfeld_spin": 0.14}], "angles_degrees": {"O–Ru–O": [54]}, "zero_point_energy_eV": 0.612, "harmonic_wavenumbers_cm⁻¹": "135 201 355 794 1076 1362 1406 1648 2890", "atoms_Å": "Ru 0.000 0.000 0.000; O -0.492 -0.446 2.371; C -1.713 -0.534 2.099; O -2.221 -0.400 0.960; H -2.408 -0.750 2.942"}}], "notes_on_the_results": {"doubts": ["The lowest state of Ru(O2CH)⁻ at the neutral's structure differs from the neutral's by more than one electron's orbital, so a spectrum's first strong band may be another's.", "The lowest state of Ru(O2CH) at the anion's structure differs from the anion's by more than one electron's orbital, so a spectrum's first strong band may be another's."]}, "run_times": ["search over shapes, conformers and spins, with the learned potential OrbMol-v2 (5 atoms): 27 s on 4 vCPUs (Intel Xeon).", "ωB97X-D3(BJ) relaxations of a neutral species, with its vibrations, and its single points in four functionals and with spin–orbit coupling, and its ions at that structure, its Hartree–Fock orbitals and its dipole in small fields, in PySCF, 3 runs (1 to 5 atoms): 156 to 1,393 s each on 4 vCPUs (AMD EPYC).", "CCSD(T) in a quadruple-zeta basis, in PySCF, 6 runs (5 atoms): 317 to 526 s each on 16 vCPUs (AMD EPYC, Intel Xeon).", "search over the ions' shapes, conformers and spins, with the learned potential OrbMol-v2, 2 runs (4 to 5 atoms): 30 to 48 s each on 4 vCPUs (AMD EPYC).", "ωB97X-D3(BJ) relaxations of a cation, with its vibrations, and its single points in four functionals and with spin–orbit coupling, in PySCF, 3 runs (1 to 5 atoms): 100 to 825 s each on 4 vCPUs (AMD EPYC, Intel Xeon).", "ωB97X-D3(BJ) relaxations of an anion, with its vibrations, and its single points in four functionals and with spin–orbit coupling, in PySCF, 3 runs (1 to 5 atoms): 84 to 681 s each on 4 vCPUs (AMD EPYC).", "CCSD(T) in a quadruple-zeta basis, in PySCF, 6 runs (1 to 4 atoms): 13 to 82 s each on 4 vCPUs (AMD EPYC)."]}